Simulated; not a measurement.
{"material": "amorphous SiO₂/largely crystalline HfO₂ with an oxide layer of 75% Ta and 25% Mo", "family": "dipole layers between amorphous silica and largely crystalline hafnia", "design": {"dopant": "Mo", "codopant": "Ta", "share": 75}, "added_cations_1e14_per_cm2": {"Mo": 1.81, "Ta": 5.44}, "method": "Learned potentials made this structure. NEP89 quenched the two films, and PET-MAD relaxed them, and then, with every mass set to 25 u, melted the middle of the stack at 5000 K, held it at 3200 K for 4.5 ps, cooled it to 1400 K in 9 ps and then to 100 K, and relaxed it. r²SCAN at 500 eV (PAW, Γ point, dipole correction) then relaxed it for up to 12 steps, towards 0.12 eV/Å. Atoms tagged 0 stayed where the potentials put them, and those tagged 2 moved as one body. The undoped stacks' and crystalline oxides' values were calculated beforehand in the DFT code, with the same PAW files. A threshold shift is the vacuum step of a blank, which is the same stack with a layer of HfO₂, less this stack's.", "check_against_measurements": "This method missed its check: for six elements, differences between mean shifts were 0.32 V off, where 0.25 was allowed and predicting no change gives 0.44. That supports a large change's direction, and not its size. The other quantities are unchecked. No measured shift was compared for Mo.", "limits": "There is no silicon channel, gate metal or fixed charge, and the layer was put at the interface by hand. The potentials have no explicit long-range electrostatics. PET-MAD's energies favour large dipoles more than r²SCAN's do, so it probably exaggerates differences between layers. The slab's free faces can set its gap. The melt's height is fixed by an assumed volume for each oxide, which the added thickness mostly repeats.", "note": "This is one small glass. Its step scatters from glass to glass by 0.6 to 1.2 V, depending on the layer, so only the mean of many is a prediction. A state's shares are as the DFT code divides it among the atoms, and another division would give other shares.", "zero_of_the_shifts": "The blank only adds HfO₂ to HfO₂, which should shift nothing, yet its vacuum step lies 0.26 ± 0.05 V from that of the stack with no layer, for an unknown cause. So the zero of these shifts is unsure by about that much, and those from the blank were mostly more negative than the measured ones.", "threshold_shift_of_all_cells_V": {"mean": -0.332, "standard_error": 0.071, "cells": 123, "mean_from_the_stack_with_no_layer": -0.061}, "r2SCAN": {"vacuum_step_hafnia_less_silica_eV": -1.485, "slab_gap_eV": 2.251, "highest_filled_state_shares": {"Si": 0.0, "O": 0.93, "Hf": 0.01, "Ta": 0.05, "Mo": 0.01}, "lowest_empty_state_shares": {"Si": 0.02, "O": 0.4, "Hf": 0.01, "Ta": 0.0, "Mo": 0.57}, "threshold_shift_V": -0.042, "largest_force_left_eV_per_angstrom": 0.12, "dopants": {"Mo": {"effective_coordination_number": 4.68, "oxygen_bond_angstrom": 1.843, "share_of_its_oxygens_on_Si": 0.4, "share_of_its_oxygens_on_Hf": 0.3}, "Ta": {"effective_coordination_number": 5.41, "oxygen_bond_angstrom": 1.957, "share_of_its_oxygens_on_Si": 0.14, "share_of_its_oxygens_on_Hf": 0.68}}, "Si_O_Si_bridges": 42, "oxygens_on_one_Si": 12, "O_O_bonds": 0}, "structure_from_the_learned_potentials": {"cell_angstrom": [10.5, 10.5, 30.0], "elements": "Si O O O O O O O O O Si O Si O O Si Si Si O O O O Si O O O O O Si O O Si O O O Si Si O O O O O O O O Si O Si O O Si Si Si O Si Si Si Si O O Si O O Si O O O Si O O Si O O O Hf Hf Hf O O Hf Hf O O O O Hf O O O Hf O O Hf O O O Hf O O Hf Hf Hf O Hf O O O O Hf O Hf O O O Hf Hf O O O O Hf O Hf O Hf O O O O Hf O O O O O O O Hf O O O O Hf Hf Ta Mo O O O O O O O O Ta Ta O O O Mo O O O O O O O Ta O O O Ta Ta", "tags": "10111111100010110000100100100100111111000100100010111111100011001100011121121111111122221112121212122121122122222111212221212212122211211121122211111111111111111111111111111", "positions_angstrom": [[6.242, 4.122, 11.869], [1.604, 3.578, 8.69], [10.425, 3.648, 10.64], [2.666, 3.56, 10.969], [0.519, 9.631, 17.388], [8.154, 9.628, 9.879], [9.225, 1.467, 9.751], [5.889, 4.457, 10.306], [4.817, 9.408, 10.823], [5.848, 6.997, 9.052], [1.526, 3.075, 7.156], [8.261, 9.441, 5.425], [8.134, 2.092, 13.093], [1.726, 1.472, 7.091], [1.006, 6.384, 17.062], [8.914, 8.341, 10.548], [8.939, 3.014, 6.071], [4.393, 4.19, 7.098], [9.164, 0.213, 7.548], [5.529, 4.785, 6.04], [3.906, 1.354, 10.382], [5.599, 0.946, 6.254], [9.341, 0.075, 5.931], [3.415, 6.098, 14.973], [7.541, 5.536, 7.61], [2.897, 3.779, 6.493], [5.003, 3.864, 12.928], [0.413, 10.182, 5.669], [8.28, 0.438, 8.869], [5.724, 9.375, 17.477], [4.138, 5.215, 8.331], [7.196, 8.347, 6.057], [1.438, 5.716, 10.809], [4.618, 9.593, 13.537], [1.199, 1.436, 11.041], [10.19, 2.059, 10.918], [1.421, 8.902, 9.426], [5.22, 1.599, 14.419], [1.435, 9.415, 7.909], [3.192, 10.084, 6.021], [8.231, 4.339, 5.368], [9.558, 1.865, 12.382], [5.116, 2.912, 7.794], [6.744, 0.899, 8.584], [8.472, 6.976, 9.739], [7.1, 5.345, 6.05], [7.702, 2.66, 7.095], [7.386, 6.855, 8.553], [2.414, 9.953, 10.115], [7.171, 6.848, 5.37], [1.387, 4.196, 10.21], [5.033, 5.666, 9.597], [2.714, 1.99, 11.314], [7.18, 2.824, 11.979], [3.962, 10.325, 9.8], [2.135, 9.804, 17.216], [4.448, 8.685, 12.237], [1.708, 10.411, 6.652], [7.702, 8.119, 7.587], [9.097, 1.572, 5.28], [4.24, 2.673, 13.804], [3.649, 3.423, 15.204], [4.488, 10.1, 8.25], [6.295, 1.896, 7.392], [0.014, 8.659, 10.225], [3.106, 1.953, 12.898], [5.653, 8.899, 6.075], [4.717, 10.113, 6.64], [10.487, 3.394, 6.582], [3.017, 7.868, 12.077], [2.644, 6.811, 10.856], [4.067, 6.078, 10.787], [4.656, 5.997, 24.72], [8.708, 2.993, 17.364], [5.151, 5.831, 18.972], [6.095, 9.5, 23.194], [10.265, 2.469, 18.753], [3.854, 7.263, 19.544], [8.532, 5.956, 14.413], [7.774, 0.817, 20.495], [4.832, 9.214, 19.386], [4.885, 2.463, 17.607], [8.719, 8.173, 18.421], [6.362, 5.987, 21.052], [2.214, 5.999, 24.669], [0.844, 2.5, 23.188], [9.907, 9.499, 24.72], [4.98, 0.75, 22.902], [6.667, 1.504, 18.945], [7.664, 4.326, 20.636], [0.52, 7.776, 19.407], [10.229, 7.75, 22.906], [7.065, 8.052, 17.101], [4.981, 7.748, 22.907], [0.95, 0.823, 19.221], [10.23, 4.25, 22.904], [6.203, 10.386, 14.573], [2.214, 2.5, 24.662], [8.917, 9.474, 20.709], [8.76, 4.248, 24.297], [6.098, 2.499, 23.198], [10.13, 6.179, 18.484], [9.907, 5.999, 24.72], [7.749, 7.768, 20.523], [4.129, 4.517, 20.09], [4.98, 4.248, 22.906], [2.256, 0.747, 22.706], [6.432, 3.937, 16.044], [0.846, 6.0, 23.194], [2.214, 9.503, 24.667], [3.508, 4.247, 24.294], [7.465, 2.502, 24.676], [7.508, 4.245, 22.713], [6.34, 7.586, 19.115], [2.16, 4.077, 20.587], [2.227, 7.872, 20.59], [7.508, 0.755, 22.713], [8.846, 2.68, 20.35], [7.507, 7.749, 22.712], [4.655, 9.498, 24.718], [3.508, 0.748, 24.292], [8.796, 5.984, 20.176], [6.094, 5.998, 23.196], [7.046, 0.868, 16.194], [3.509, 7.748, 24.295], [7.465, 9.503, 24.667], [6.379, 9.571, 20.836], [2.258, 4.251, 22.708], [1.018, 9.603, 20.991], [8.76, 7.749, 24.296], [9.908, 2.498, 24.717], [10.229, 0.749, 22.902], [8.434, 7.94, 12.104], [7.122, 8.417, 14.981], [4.656, 2.497, 24.72], [6.329, 2.541, 21.114], [1.05, 2.474, 21.085], [2.547, 0.72, 20.611], [7.465, 6.0, 24.669], [0.396, 4.397, 19.188], [1.53, 5.983, 21.08], [2.258, 7.749, 22.712], [0.845, 9.499, 23.192], [8.761, 0.749, 24.297], [1.875, 7.091, 15.551], [8.81, 4.57, 15.543], [9.052, 0.606, 18.857], [7.15, 5.446, 12.265], [1.063, 2.814, 17.101], [3.926, 4.876, 17.421], [2.593, 8.787, 16.05], [4.381, 0.735, 19.562], [2.752, 0.773, 16.768], [2.31, 7.554, 9.456], [2.882, 2.628, 17.01], [4.867, 5.171, 15.802], [8.678, 5.687, 17.077], [5.782, 6.459, 16.977], [5.99, 6.127, 14.404], [7.179, 6.965, 13.334], [6.432, 4.124, 19.026], [8.311, 3.098, 14.38], [3.629, 2.411, 21.18], [2.818, 2.764, 18.922], [10.456, 4.414, 15.391], [7.568, 0.615, 13.414], [0.73, 7.274, 14.26], [6.864, 2.366, 17.195], [5.802, 7.729, 12.43], [2.772, 9.417, 18.667], [3.562, 9.408, 21.056], [10.335, 9.668, 19.245], [4.888, 2.604, 19.679]]}, "structure_after_r2SCAN": {"cell_angstrom": [10.5, 10.5, 30.0], "elements": "Si O O O O O O O O O Si O Si O O Si Si Si O O O O Si O O O O O Si O O Si O O O Si Si O O O O O O O O Si O Si O O Si Si Si O Si Si Si Si O O Si O O Si O O O Si O O Si O O O Hf Hf Hf O O Hf Hf O O O O Hf O O O Hf O O Hf O O O Hf O O Hf Hf Hf O Hf O O O O Hf O Hf O O O Hf Hf O O O O Hf O Hf O Hf O O O O Hf O O O O O O O Hf O O O O Hf Hf Ta Mo O O O O O O O O Ta Ta O O O Mo O O O O O O O Ta O O O Ta Ta", "tags": "10111111100010110000100100100100111111000100100010111111100011001100011121121111111122221112121212122121122122222111212221212212122211211121122211111111111111111111111111111", "positions_angstrom": [[6.38, 4.065, 11.671], [1.604, 3.578, 8.69], [10.388, 3.695, 10.62], [2.598, 3.626, 11.009], [0.509, 9.747, 16.813], [8.232, 9.625, 9.85], [9.193, 1.53, 9.678], [5.948, 4.397, 10.133], [4.856, 9.683, 10.859], [5.848, 6.997, 9.052], [1.526, 3.075, 7.156], [8.261, 9.441, 5.425], [8.177, 1.977, 12.917], [1.726, 1.472, 7.091], [0.959, 6.623, 16.427], [9.022, 8.33, 10.438], [8.939, 3.014, 6.071], [4.393, 4.19, 7.098], [9.164, 0.213, 7.548], [5.529, 4.785, 6.04], [3.837, 1.507, 10.084], [5.599, 0.946, 6.254], [9.341, 0.075, 5.931], [3.298, 6.097, 14.404], [7.541, 5.536, 7.61], [2.897, 3.779, 6.493], [5.13, 3.744, 12.701], [0.413, 10.182, 5.669], [8.28, 0.438, 8.869], [5.94, 9.44, 16.594], [4.138, 5.215, 8.331], [7.196, 8.347, 6.057], [1.441, 5.786, 10.713], [4.748, 9.434, 13.537], [1.199, 1.478, 10.821], [10.19, 2.086, 10.819], [1.516, 8.889, 9.405], [5.188, 1.529, 14.335], [1.435, 9.415, 7.909], [3.192, 10.084, 6.021], [8.231, 4.339, 5.368], [9.635, 1.73, 12.282], [5.116, 2.912, 7.794], [6.744, 0.899, 8.584], [8.539, 6.968, 9.666], [7.1, 5.345, 6.05], [7.702, 2.66, 7.095], [7.386, 6.855, 8.553], [2.458, 9.961, 10.127], [7.171, 6.848, 5.37], [1.352, 4.248, 10.187], [5.056, 5.642, 9.572], [2.698, 2.028, 11.126], [7.316, 2.764, 11.76], [3.965, 10.424, 9.751], [2.106, 9.846, 16.466], [4.549, 8.729, 12.133], [1.708, 10.411, 6.652], [7.702, 8.119, 7.587], [9.097, 1.572, 5.28], [4.317, 2.574, 13.535], [3.608, 3.474, 14.761], [4.488, 10.1, 8.25], [6.295, 1.896, 7.392], [0.111, 8.612, 10.169], [3.22, 1.788, 12.646], [5.653, 8.899, 6.075], [4.717, 10.113, 6.64], [10.487, 3.394, 6.582], [3.118, 7.905, 11.977], [2.713, 6.807, 10.804], [4.093, 5.989, 10.789], [4.655, 6.156, 24.104], [8.725, 3.349, 16.92], [5.168, 5.97, 18.403], [6.094, 9.659, 22.577], [10.396, 2.592, 18.341], [3.925, 7.401, 19.016], [8.492, 5.909, 14.077], [7.795, 0.97, 19.922], [4.845, 9.367, 18.662], [4.868, 2.626, 17.076], [8.8, 8.34, 17.941], [6.364, 6.142, 20.424], [2.214, 6.158, 24.052], [0.844, 2.658, 22.572], [9.906, 9.657, 24.103], [4.979, 0.908, 22.286], [6.648, 1.622, 18.409], [7.692, 4.5, 20.035], [0.605, 7.925, 18.809], [10.228, 7.908, 22.289], [7.284, 7.891, 16.554], [4.98, 7.906, 22.29], [1.078, 0.891, 18.6], [10.23, 4.408, 22.288], [6.206, 10.34, 14.601], [2.214, 2.658, 24.045], [8.946, 9.637, 20.152], [8.76, 4.406, 23.68], [6.097, 2.657, 22.582], [10.189, 6.341, 17.923], [9.906, 6.157, 24.103], [7.765, 7.954, 19.927], [4.152, 4.632, 19.507], [4.98, 4.406, 22.289], [2.255, 0.905, 22.09], [6.378, 4.042, 15.49], [0.845, 6.158, 22.577], [2.214, 9.661, 24.05], [3.507, 4.405, 23.678], [7.465, 2.66, 24.059], [7.508, 4.403, 22.096], [6.37, 7.777, 18.484], [2.201, 4.249, 19.984], [2.275, 7.996, 19.987], [7.507, 0.913, 22.096], [8.85, 2.857, 19.808], [7.506, 7.907, 22.096], [4.655, 9.656, 24.101], [3.508, 0.906, 23.675], [8.827, 6.149, 19.623], [6.094, 6.156, 22.579], [7.326, 1.102, 15.852], [3.509, 7.906, 23.679], [7.464, 9.661, 24.05], [6.392, 9.73, 20.2], [2.257, 4.409, 22.091], [1.056, 9.741, 20.388], [8.759, 7.907, 23.679], [9.908, 2.656, 24.1], [10.228, 0.907, 22.285], [8.564, 7.95, 11.975], [7.354, 8.34, 14.517], [4.655, 2.655, 24.104], [6.331, 2.698, 20.525], [1.015, 2.633, 20.406], [2.584, 0.89, 20.025], [7.465, 6.158, 24.052], [0.488, 4.576, 18.596], [1.554, 6.134, 20.48], [2.257, 7.907, 22.095], [0.844, 9.658, 22.576], [8.76, 0.907, 23.68], [1.76, 7.153, 14.81], [8.882, 4.575, 15.191], [9.142, 0.821, 18.339], [7.206, 5.433, 12.022], [1.028, 2.839, 16.577], [3.879, 5.087, 16.914], [2.341, 8.939, 15.154], [4.342, 0.864, 18.901], [2.738, 0.838, 16.112], [2.459, 7.576, 9.399], [2.846, 2.659, 16.473], [4.798, 5.265, 15.258], [8.624, 6.025, 16.618], [5.795, 6.51, 16.464], [5.885, 6.276, 13.999], [7.239, 7.037, 13.011], [6.452, 4.242, 18.434], [8.415, 3.087, 14.128], [3.638, 2.55, 20.625], [2.794, 2.872, 18.383], [10.536, 4.562, 15.022], [7.524, 0.571, 13.289], [0.604, 7.128, 13.517], [6.895, 2.605, 16.712], [5.922, 7.802, 12.015], [2.94, 9.35, 17.767], [3.587, 9.565, 20.336], [10.374, 9.801, 18.667], [4.901, 2.736, 19.105]]}, "run_times": ["melt and quench of 2 cells with the learned potential PET-MAD, 64 runs (173 atoms): 2,261 to 5,002 s each on 4 vCPUs (AMD EPYC, Intel Xeon).", "r²SCAN relaxation, 128 runs (173 atoms): 143 to 1,154 s each on 16 vCPUs (AMD EPYC, Intel Xeon).", "HSE06 single point, 4 runs (173 atoms): 465 to 1,065 s each on 16 vCPUs (AMD EPYC, Intel Xeon)."]}